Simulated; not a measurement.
{"series": "CH2CO* → CHCO* + H*, on the clean faces of conductors", "what_changes": "the face", "about": "These values are gathered from the members' own records, and the series may have further members that aren't given here. A pair of members is compared in the methods that have both. The methods disagree on it if two put it in opposite orders, each by more than any stated margin, and it's otherwise too close to tell if one is within that margin. Signs are counted likewise. A percentage is null where the mean size is within the margin. Agreement between methods doesn't show that they're right.", "quantities": [{"quantity": "the reaction's energy, in eV", "methods_and_checks": ["Plane-wave PAW DFT. rev-vdW-DF2 made the structures and vibrations, from starts that learned potentials proposed, and r²SCAN+rVV10, optB88-vdW and RPBE are single points on those structures. optB88-vdW is close kin to rev-vdW-DF2, so their agreement shows little, and RPBE has no dispersion, so it binds large fragments too weakly. A star marks what is adsorbed. Each fragment is alone in its cell on a clean face, where a film that grows is crowded and rough. Energies are electronic, with no zero-point energy unless they say so. Against 9 binding energies of H, O and small molecules on Ru, Rh and Ir, derived from measurements, the mean absolute error was 0.33 eV (29% of the mean size) in rev-vdW-DF2, 0.49 (43%) in r²SCAN+rVV10, 0.33 (29%) in optB88-vdW and 0.29 (25%) in RPBE. In rev-vdW-DF2, all of them were too strong. RPBE's error is mostly that of NH₃ and two alkanes, which it binds too weakly or not at all. In rev-vdW-DF2, 7 differences between them of over 0.2 eV (0.61 on average) were 25% off, and 100% had the right sign. So rev-vdW-DF2 missed our pass mark (0.2 eV and 25%, with differences under 50% off and 85% right in sign). Trends between faces are barely tested. No measured case had a halogen, a precursor or a large ligand, or was on Mo or a compound."], "members": [{"member": "Co(0001)", "rev-vdW-DF2": -0.52, "r²SCAN+rVV10": -0.62, "optB88-vdW": -0.44, "RPBE": -0.46}, {"member": "Cu(111)", "rev-vdW-DF2": -0.1, "r²SCAN+rVV10": -0.32, "optB88-vdW": -0.03, "RPBE": 0.06}, {"member": "Ir(111)", "rev-vdW-DF2": -0.23, "r²SCAN+rVV10": -0.17, "optB88-vdW": -0.22, "RPBE": -0.35}, {"member": "Mo(110)", "rev-vdW-DF2": -0.57, "r²SCAN+rVV10": -0.65, "optB88-vdW": -0.47, "RPBE": -0.59}, {"member": "Ni(111)", "rev-vdW-DF2": -0.42, "r²SCAN+rVV10": -0.39, "optB88-vdW": -0.33, "RPBE": -0.35}, {"member": "Pt(111)", "rev-vdW-DF2": -0.06, "r²SCAN+rVV10": -0.18, "optB88-vdW": 0.07, "RPBE": 0.08}, {"member": "Rh(111)", "rev-vdW-DF2": -0.17, "r²SCAN+rVV10": -0.14, "optB88-vdW": -0.12, "RPBE": -0.26}, {"member": "Ru(10-11)", "rev-vdW-DF2": -0.23, "r²SCAN+rVV10": -0.34, "optB88-vdW": -0.07, "RPBE": -0.13}, {"member": "Ru(10-15)", "rev-vdW-DF2": -0.35, "r²SCAN+rVV10": -0.4, "optB88-vdW": -0.29, "RPBE": -0.36}, {"member": "W(110)", "rev-vdW-DF2": -0.71, "r²SCAN+rVV10": -0.88, "optB88-vdW": -0.59, "RPBE": -0.76}], "agreement": {"margin": 0.05, "all methods but RPBE": {"on_each_member's_sign": {"agree": 8, "disagree": 1, "too_close_to_tell": 1}, "on_each_pair's_order": {"agree": 33, "disagree": 3, "too_close_to_tell": 9}}, "all methods": {"on_each_member's_sign": {"agree": 8, "disagree": 2}, "on_each_pair's_order": {"agree": 31, "disagree": 4, "too_close_to_tell": 10}}, "r²SCAN+rVV10 against rev-vdW-DF2": {"on_each_member's_sign": {"agree": 10, "disagree": 0}, "on_each_pair's_order": {"agree": 34, "disagree": 2, "too_close_to_tell": 9}, "mean_difference": -0.073, "mean_absolute_difference_as_percent_of_the_mean_size": 28.9, "mean_absolute_difference_in_changes_between_members_as_percent_of_their_mean_size": 42.1}, "optB88-vdW against rev-vdW-DF2": {"on_each_member's_sign": {"agree": 8, "disagree": 1, "too_close_to_tell": 1}, "on_each_pair's_order": {"agree": 39, "disagree": 0, "too_close_to_tell": 6}, "mean_difference": 0.087, "mean_absolute_difference_as_percent_of_the_mean_size": 25.9, "mean_absolute_difference_in_changes_between_members_as_percent_of_their_mean_size": 19.9}, "RPBE against rev-vdW-DF2": {"on_each_member's_sign": {"agree": 8, "disagree": 2}, "on_each_pair's_order": {"agree": 38, "disagree": 1, "too_close_to_tell": 6}, "mean_difference": 0.024, "mean_absolute_difference_as_percent_of_the_mean_size": 24.4, "mean_absolute_difference_in_changes_between_members_as_percent_of_their_mean_size": 45.1}}}, {"quantity": "the barrier, as the rise from the reactants to the highest of them, the top and the products, in eV", "methods_and_checks": ["Plane-wave PAW DFT. rev-vdW-DF2 made the structures and vibrations, from starts that learned potentials proposed, and r²SCAN+rVV10, optB88-vdW and RPBE are single points on those structures. optB88-vdW is close kin to rev-vdW-DF2, so their agreement shows little, and RPBE has no dispersion, so it binds large fragments too weakly. A star marks what is adsorbed. Each fragment is alone in its cell on a clean face, where a film that grows is crowded and rough. Energies are electronic, with no zero-point energy unless they say so. Against 15 barriers of small molecules on Ru, Rh, Ir and NiAl, derived from measurements (three are those of functionals that match molecular beams, one of them RPBE), the mean absolute error was 0.41 eV (46% of the mean size) in rev-vdW-DF2, 0.50 (55%) in r²SCAN+rVV10, 0.35 (39%) in optB88-vdW and 0.16 (18%) in RPBE. On average rev-vdW-DF2 put the 7 from the gas 0.56 eV (77%) too low, the 5 splittings on the surface 0.29 eV (31%) too low and the 3 recombinations 0.28 eV (22%) too high. In rev-vdW-DF2, 29 differences between them of over 0.2 eV (0.87 on average) were 58% off, and 86% had the right sign. So rev-vdW-DF2 missed our pass mark (0.2 eV and 25%, with differences under 50% off and 85% right in sign). RPBE met it. Trends between faces are barely tested. No measured case had a halogen, a precursor or a large ligand, or was on Mo or a silicide."], "members": [{"member": "Co(0001)", "rev-vdW-DF2": 0.32, "r²SCAN+rVV10": 0.31, "optB88-vdW": 0.44, "RPBE": 0.38}, {"member": "Cu(111)", "rev-vdW-DF2": 0.94, "r²SCAN+rVV10": 0.86, "optB88-vdW": 1.03, "RPBE": 1.08}, {"member": "Ir(111)", "rev-vdW-DF2": 0.38, "r²SCAN+rVV10": 0.45, "optB88-vdW": 0.42, "RPBE": 0.26}, {"member": "Mo(110)", "rev-vdW-DF2": 0.55, "r²SCAN+rVV10": 0.55, "optB88-vdW": 0.67, "RPBE": 0.52}, {"member": "Ni(111)", "rev-vdW-DF2": 0.43, "r²SCAN+rVV10": 0.49, "optB88-vdW": 0.55, "RPBE": 0.49}, {"member": "Pt(111)", "rev-vdW-DF2": 0.71, "r²SCAN+rVV10": 0.64, "optB88-vdW": 0.83, "RPBE": 0.85}, {"member": "Rh(111)", "rev-vdW-DF2": 0.5, "r²SCAN+rVV10": 0.56, "optB88-vdW": 0.55, "RPBE": 0.4}, {"member": "Ru(10-11)", "rev-vdW-DF2": 0.52, "r²SCAN+rVV10": 0.53, "optB88-vdW": 0.63, "RPBE": 0.6}, {"member": "Ru(10-15)", "rev-vdW-DF2": 0.44, "r²SCAN+rVV10": 0.42, "optB88-vdW": 0.57, "RPBE": 0.57}, {"member": "W(110)", "rev-vdW-DF2": 0.51, "r²SCAN+rVV10": 0.5, "optB88-vdW": 0.62, "RPBE": 0.49}], "agreement": {"margin": 0.05, "all methods but RPBE": {"on_each_member's_sign": {"agree": 10, "disagree": 0}, "on_each_pair's_order": {"agree": 29, "disagree": 1, "too_close_to_tell": 15}}, "all methods": {"on_each_member's_sign": {"agree": 10, "disagree": 0}, "on_each_pair's_order": {"agree": 25, "disagree": 6, "too_close_to_tell": 14}}, "r²SCAN+rVV10 against rev-vdW-DF2": {"on_each_member's_sign": {"agree": 10, "disagree": 0}, "on_each_pair's_order": {"agree": 33, "disagree": 0, "too_close_to_tell": 12}, "mean_difference": 0.001, "mean_absolute_difference_as_percent_of_the_mean_size": 7.4, "mean_absolute_difference_in_changes_between_members_as_percent_of_their_mean_size": 31.2}, "optB88-vdW against rev-vdW-DF2": {"on_each_member's_sign": {"agree": 10, "disagree": 0}, "on_each_pair's_order": {"agree": 33, "disagree": 0, "too_close_to_tell": 12}, "mean_difference": 0.101, "mean_absolute_difference_as_percent_of_the_mean_size": 19.1, "mean_absolute_difference_in_changes_between_members_as_percent_of_their_mean_size": 17.0}, "RPBE against rev-vdW-DF2": {"on_each_member's_sign": {"agree": 10, "disagree": 0}, "on_each_pair's_order": {"agree": 28, "disagree": 4, "too_close_to_tell": 13}, "mean_difference": 0.034, "mean_absolute_difference_as_percent_of_the_mean_size": 16.6, "mean_absolute_difference_in_changes_between_members_as_percent_of_their_mean_size": 58.6}}}]}